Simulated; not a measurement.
{"formula": "SrOs2O8", "space_group": "C2/m", "property": "plasma frequency and Fermi velocity", "method": {"name": "r²SCAN+rVV10", "program": "The DFT code and BoltzTraP2 26.3.1", "known_error": "In our tests on 28 metals, its plasma frequencies missed the measured ones by 13% in the median and were mostly too high, most of all in the magnets Fe and FeSn, at 1.7 and 2.6 times the measured."}, "notes": ["BoltzTraP2 interpolated the bands from 860 irreducible k-points. The sums over the Fermi surface are at 300 K, without spin–orbit coupling. The plasma frequency is Drude's, unscreened. All electrons are taken to have one mean free path λ, which isn't calculated. Correlations that make electrons heavier are left out.", "These are the figures of the magnetic order that is given, and can change much with that order.", "The remaining notes are on the crystal's structure and ground state.", "Without a U, r²SCAN+rVV10 can turn an insulating oxide or halide with moments into a metal.", "The magnetic orders were compared without spin–orbit coupling, which is strong on Os, and can change which is lowest.", "r²SCAN+rVV10 can give a metal moments that are too large, or that the real one lacks, and can choose the wrong order."], "values": {"plasma_frequency_eV": 0.96, "rms_fermi_velocity_1e5_m_per_s": 1.11, "resistivity_times_mean_free_path_1e-16_ohm_m2": 61.2, "lowest_plasma_frequency_eV": 0.86, "highest_plasma_frequency_eV": 1.04, "resistivity_times_mean_free_path_along_best_axis_1e-16_ohm_m2": 52.5, "resistivity_times_mean_free_path_along_worst_axis_1e-16_ohm_m2": 74.4, "spin_polarisation_of_current_percent": 100}, "structure": {"cell": {"a": 11.674, "b": 6.356, "c": 4.766, "beta": 93.56}, "sites": [["Sr", "2a", 0, 0, 0], ["Os", "4i", 0.3357, 0, 0.3756], ["O", "4i", 0.1918, 0, 0.2562], ["O", "4i", 0.3414, 0, 0.7388], ["O", "8j", 0.0941, 0.2728, 0.7246]], "relaxed_in": "r²SCAN+rVV10", "starting_structure": "a calculated one, made by putting other elements into a structure from the Materials Project or the Crystallography Open Database and relaxing it with the learned potential PET-OMat"}, "ground_state": {"method": "r²SCAN+rVV10", "program": "dft", "energy_above_hull_meV_per_atom": 89, "magnetic_order": "ferromagnetic"}, "notes_on_the_results": {"notes": ["The plasma frequency is 1.04 eV at 2° from a, 0.97 at 2° from the normal to the ab plane and 0.86 along b, with a root mean square of 0.96.", "The resistivity times λ is 52.5 × 10⁻¹⁶ Ω m² normal to the bc plane, 60.4 along c and 74.4 along b, with a harmonic mean of 61.2.", "The mean plasma frequency is 0.96 eV for the majority spin and 0.00 eV for the minority spin, which add in squares. In these sums the two spins have 0.46 and 0.00 states per eV and atom. With one relaxation time, the current's spin polarisation is 100%, in favour of the majority spin.", "The remaining notes are on the crystal's structure and ground state.", "The crystal's relaxation began in space group P-3m1 with 11 atoms in the primitive cell, and didn't keep that symmetry."]}, "run_times": {"this_property": ["r²SCAN+rVV10 single point with band energies, 5 runs (11 atoms, 576 k-points, spin-polarised): from 33 s (bands at 116 k-points) to 55 s (bands at 860 k-points) on 16 vCPUs (Intel Xeon), summing to 3.7 min.", "BoltzTraP2, band interpolation and Boltzmann transport, 3 runs (11 atoms, 6 bands): from 3 s (116 irreducible k-points) to 4 s (860 irreducible k-points) on 4 vCPUs (AMD EPYC), summing to 10 s.", "Together these used 60 vCPU-minutes."]}}